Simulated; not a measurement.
{"formula": "ZnGaAlTe2Se2", "space_group": "P1", "property": "band gap under pressure", "method": {"name": "r²SCAN+rVV10, from cells of slightly less and more volume with the shape and atoms relaxed, at 0 K", "program": "dft", "known_error": "In our tests of r²SCAN on nine mostly stiff crystals without moments, the gap's dE/d ln V was on average 1.0 eV from the measured one and its dE/dP 7 meV per GPa, though a soft crystal's error per GPa can be many times that."}, "notes": ["The slopes leave out spin–orbit coupling, which can change them.", "The remaining notes are on the crystal's structure and ground state.", "The gap in r²SCAN+rVV10 is typically 20 to 30% too narrow, by our tests.", "With spin–orbit coupling a gap in r²SCAN+rVV10 is usually too narrow, so it needn't be nearer the real one than the gap without."], "caution": "Some of these results are doubtful; see the notes after them.", "structure": {"cell": {"a": 5.723, "b": 5.797, "c": 6.937, "alpha": 113.61, "beta": 113.95, "gamma": 90.07}, "sites": [["Zn", "1a", 0, 0, 0], ["Ga", "1a", 0.2709, 0.7668, 0.4972], ["Al", "1a", 0.4984, 0.5383, 0.9952], ["Te", "1a", 0.1018, 0.1502, 0.7266], ["Te", "1a", 0.8674, 0.3909, 0.2687], ["Se", "1a", 0.3927, 0.8989, 0.2526], ["Se", "1a", 0.6297, 0.6305, 0.741]], "relaxed_in": "r²SCAN+rVV10", "starting_structure": "a calculated one from the Open Quantum Materials Database"}, "values": {"gap_slope_with_pressure_meV_per_GPa": -60.2, "gap_slope_with_log_volume_eV": 2.46, "least_direct_gap_slope_with_log_volume_eV": null, "hydrostatic_bulk_modulus_GPa": 40.8}, "ground_state": {"method": "r²SCAN+rVV10", "program": "dft", "energy_above_hull_meV_per_atom": 45, "band_gap_eV": 1.89, "band_gap_with_spin_orbit_eV": 1.76, "magnetic_order": "none"}, "notes_on_the_results": {"notes": ["With 2% less and more volume (steps of 0.02 in ln V), and the shape and atoms relaxed, the pressure changes by +0.85 and −0.78 GPa, which is a bulk modulus of 40.8 GPa. Each 1% of volume changes a by 0.35%, b by 0.37% and c by 0.26%, and the angles too.", "The r²SCAN+rVV10 gap changes by −51 meV when squeezed and by +47 meV when stretched, so dE/d ln V is 2.46 eV and dE/dP is −60.2 meV per GPa.", "The least direct gap changes by +50 meV when squeezed and by −63 meV when stretched. Those make no single slope. The squeezed side alone gives a dE/d ln V of −2.48 eV and the stretched side −3.13, and neither counts as a result."]}, "run_times": {"this_property": ["r²SCAN+rVV10 relaxation in a fixed cell, 9 runs (7 atoms, 240 k-points): from 13 s (1 step) to 43 s (5 steps) on 16 vCPUs (AMD EPYC), summing to 4.4 min.", "r²SCAN+rVV10 single point with band energies, 3 runs (7 atoms, 4×4×4 k-mesh, bands at 96 k-points): 9 to 11 s each on 16 vCPUs (AMD EPYC), summing to 30 s.", "Together these used 78 vCPU-minutes."]}}